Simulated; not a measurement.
{"formula": "Ca6GaSn2", "space_group": "P-62m", "property": "relaxed structure and formation energy", "method": {"name": "r²SCAN", "program": "dft", "known_error": "On alloys and other crystals with few anions or none in our tests, it missed measured formation enthalpies by 0.05 eV per atom and volumes by 1.5% on average. Its competing phases and elements may have used any of our builds. Put on one zero, their energies agreed within 0.13 meV per atom in nine of ten, but about one magnetic run in fifty ended in another state."}, "notes": ["A learned potential took the relaxation's first steps, and DFT finished it. No distortion of lower symmetry was looked for, except any that an order of spins or orbitals brings, so the crystal may be unstable against one.", "The values with spin–orbit coupling rest on a further run, with no atom moved. All the others leave it out.", "The hull is built from a list of measured and predicted phases of these elements, in the same method. Most of those were relaxed by a learned potential and then loosely by DFT, which in a few left the potential's cell as it was.", "The states at the Fermi level are averaged over about 0.1 eV.", "A label such as Ca1 counts that element's sites, in the structure's order.", "The formation energy is relative to fcc Ca, α-Ga and grey Sn.", "Our list of phases has no other structure of this formula, so none was compared.", "r²SCAN puts grey tin, the reference for Sn, about 0.1 eV per atom too far below white tin, the metal (against the real difference in Mehl et al., arXiv:2010.07168). So a metal's formation energy can be about 0.1 eV too high for each Sn atom, as our fit to measured intermetallics also finds, with a wide scatter. That changes its energy above the hull only where elemental Sn is a competing phase."], "values": {"formation_energy_eV_per_atom": -0.605, "energy_above_hull_meV_per_atom": 41, "cohesive_energy_eV_per_atom": 3.03, "band_gap_eV": 0.0, "states_at_fermi_level_per_eV_per_atom": 0.29, "unenhanced_sommerfeld_coefficient_mJ_per_K2_per_mol_of_atoms": 0.69, "density_g_per_cm3": 3.22, "volume_Å3_per_atom": 31.34, "magnetic_order": "none", "formation_energy_with_spin_orbit_eV_per_atom": -0.606, "band_gap_with_spin_orbit_eV": 0.0, "states_at_fermi_level_with_spin_orbit_per_eV_per_atom": 0.3, "dimensions_of_bonding": 3, "is_polar": false, "nearest_neighbours_Å": {"Ca–Ga": 3.11, "Ca–Sn": 3.24}, "neighbours": {"Ca1": "4 Sn at 3.42 Å, 1 Ga at 3.48 Å and 6 Ca (2 at 3.66 and 4 at 3.78 Å)", "Ca2": "2 Ga at 3.11 Å, 2 Sn at 3.24 Å and 8 Ca (2 at 3.66, 2 at 3.70 and 4 at 3.78 Å)", "Ga": "9 Ca (6 at 3.11 and 3 at 3.48 Å) [tricapped trigonal prism]", "Sn": "9 Ca (3 at 3.24 and 6 at 3.42 Å)"}, "lowest_mixture_of_other_formulas": [{"formula": "Ca2Sn", "space_group": "Pnma", "share_of_atoms": 0.58, "formation_energy_eV_per_atom": -0.766, "structure_is_from": "the Materials Project"}, {"formula": "Ca5Ga2Sn", "space_group": "I4/mcm", "share_of_atoms": 0.232, "formation_energy_eV_per_atom": -0.575, "structure_is_from": "Alexandria"}, {"formula": "Ca28Ga11", "space_group": "Imm2", "share_of_atoms": 0.188, "formation_energy_eV_per_atom": -0.362, "structure_is_from": "the Materials Project"}], "energy_above_that_mixture_meV_per_atom": 41}, "structure": {"cell": {"a": 8.495, "c": 4.513}, "sites": [["Ca", "3f", 0.4094, 0, 0], ["Ca", "3g", 0.7487, 0, 0.5], ["Ga", "1a", 0, 0, 0], ["Sn", "2d", "1/3", "2/3", 0.5]], "relaxed_in": "r²SCAN", "before_relaxation": {"source": "a calculated one from the Alexandria database", "space_group": "P-62m", "cell": {"a": 8.558, "c": 4.484}, "sites": [["Ca", "3f", 0.4076, 0, 0], ["Ca", "3g", 0.749, 0, 0.5], ["Ga", "1a", 0, 0, 0], ["Sn", "2d", "1/3", "2/3", 0.5]]}}, "notes_on_the_results": {"notes": ["No lower state came from starting with parallel or opposed spins."]}, "run_times": {"relaxation_and_ground_state": ["The learned potential PET-MAD, first guess at the structure, which DFT may not use (9 atoms): 13 s on 4 vCPUs (AMD EPYC).", "r²SCAN single point, 7 runs (9 atoms): from 12 s (200 k-points, light settings) to 30 s (200 k-points, spin-polarised, light settings) on 4 vCPUs (AMD EPYC), summing to 2.3 min.", "r²SCAN single point, 3 runs (18 atoms, spin-polarised, light settings): from 13 s (100 k-points) to 31 s (180 k-points) on 16 vCPUs (AMD EPYC), summing to 67 s.", "r²SCAN relaxation (9 atoms, 200 k-points, 5 steps): 13 s on 16 vCPUs (AMD EPYC).", "r²SCAN single point with band energies (9 atoms, 225 k-points, bands at 98 k-points): 13 s on 16 vCPUs (AMD EPYC).", "r²SCAN single point with density of states (9 atoms, 112 k-points, 896-point k-mesh for the density of states): 30 s on 4 vCPUs (AMD EPYC).", "r²SCAN+SOC single point with density of states (9 atoms, 112 k-points, 896-point k-mesh for the density of states): 34 s on 16 vCPUs (AMD EPYC).", "Together these used 46 vCPU-minutes."]}}